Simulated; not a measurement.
{"formula": "RbAg2Pb2F7", "space_group": "Immm", "property": "relaxed structure and formation energy", "method": {"name": "r²SCAN", "program": "dft", "known_error": "On oxides and halides in our tests, it missed measured formation enthalpies by 0.07 eV per atom and volumes by 1% on average. Its competing phases and elements may have used any of our builds. Put on one zero, their energies agreed within 0.13 meV per atom in nine of ten, but about one magnetic run in fifty ended in another state."}, "notes": ["The values with spin–orbit coupling rest on a further run, with no atom moved. All the others leave it out. In our tests on four compounds of Pb, formation energies lay 0.12 eV per atom below measured enthalpies on average without the coupling, and 0.03 below with it.", "The hull is built from a list of measured and predicted phases of these elements, in the same method. Most of those were relaxed by a learned potential and then loosely by DFT, which in a few left the potential's cell as it was.", "In our tests the cohesive energies of 22 transition metals missed by 0.4 eV per atom on average, and a compound carries its elements' errors in proportion.", "Without spin–orbit coupling, which lowers free atoms of Tl, Pb, Bi and Po, the cohesive energy is too high.", "A label such as F1 counts that element's sites, in the structure's order.", "The formation energy is relative to bcc Rb, fcc Ag, fcc Pb and F₂ molecules.", "Our list of phases has no other structure of this formula, so none was compared.", "r²SCAN puts Cu's and Ag's filled d levels too high, so such a compound's gap is typically 1 to 2 eV too narrow, and can close."], "values": {"formation_energy_eV_per_atom": -2.111, "energy_above_hull_meV_per_atom": 49, "cohesive_energy_eV_per_atom": 3.63, "band_gap_eV": 1.67, "gap_is_direct": false, "least_direct_gap_eV": 3.0, "density_g_per_cm3": 6.57, "volume_Å3_per_atom": 17.88, "magnetic_order": "none", "formation_energy_with_spin_orbit_eV_per_atom": -2.052, "band_gap_with_spin_orbit_eV": 1.61, "least_direct_gap_with_spin_orbit_eV": 2.87, "dimensions_of_bonding": 3, "is_polar": false, "nearest_neighbours_Å": {"Pb–F": 2.28, "Ag–F": 2.29, "Rb–F": 2.94}, "neighbours": {"Rb": "12 F (4 at 2.94, 4 at 2.96 and 4 at 3.29 Å) [distorted RbF₁₂ cuboctahedron]", "Ag": "5 F (2 at 2.29, 2 at 2.50 and 1 at 2.59 Å)", "Pb": "5 F (1 at 2.28, 2 at 2.35 and 2 at 2.40 Å)", "F1": "2 Pb at 2.28 Å (180° apart) and 4 Rb at 3.29 Å", "F2": "4 Ag (2 at 2.29 and 2 at 2.50 Å)", "F3": "2 Pb at 2.40 Å, 1 Ag at 2.59 Å and 2 Rb at 2.96 Å", "F4": "2 Pb at 2.35 Å (154° apart) and 2 Rb at 2.94 Å"}, "shortest_distances_of_other_pairs_Å": {"Ag–Pb": 3.22, "Ag–Ag": 3.43}, "lowest_mixture_of_other_formulas": [{"formula": "PbF2", "space_group": "Fm-3m", "share_of_atoms": 0.375, "formation_energy_eV_per_atom": -2.557, "structure_is_from": "the Materials Project"}, {"formula": "Rb2PbF6", "space_group": "P-3m1", "share_of_atoms": 0.375, "formation_energy_eV_per_atom": -2.636, "structure_is_by_analogy": true}, {"formula": "Ag2F", "space_group": "P-3m1", "share_of_atoms": 0.25, "formation_energy_eV_per_atom": -0.847, "structure_is_from": "the Materials Project"}], "energy_above_that_mixture_meV_per_atom": 49}, "structure": {"cell": {"a": 4.574, "b": 4.73, "c": 19.832}, "sites": [["Rb", "2a", 0, 0, 0], ["Ag", "4j", 0.5, 0, 0.2252], ["Pb", "4i", 0, 0, 0.3852], ["F", "2c", 0.5, 0.5, 0], ["F", "4i", 0, 0, 0.2338], ["F", "4j", 0.5, 0, 0.0946], ["F", "4j", 0.5, 0, 0.4118]], "relaxed_in": "r²SCAN", "before_relaxation": {"source": "a calculated one from the Alexandria database", "space_group": "Immm", "cell": {"a": 4.673, "b": 4.875, "c": 20.589}, "sites": [["Rb", "2a", 0, 0, 0], ["Ag", "4j", 0.5, 0, 0.2234], ["Pb", "4i", 0, 0, 0.3874], ["F", "2c", 0.5, 0.5, 0], ["F", "4i", 0, 0, 0.2492], ["F", "4j", 0.5, 0, 0.0993], ["F", "4j", 0.5, 0, 0.4104]]}}, "notes_on_the_results": {"notes": ["DFT reaches this structure both by itself and after a learned potential has taken the relaxation's first steps. No distortion of lower symmetry was looked for, except any that an order of spins or orbitals brings, so the crystal may be unstable against one.", "Through its 5 F, Ag shares edges with 4 Ag, and corners with 4 Ag (Ag–F–Ag 142 to 171°) and 2 Pb. Through its 5 F, Pb shares corners with 2 Ag and 5 Pb (Pb–F–Pb 154 to 180°). That count leaves out Rb.", "No moments survive from a start with parallel spins.", "The band gap is indirect, from a point near k = (0.51, 0.36, 0) to Γ. The least direct gap lies at a point near k = (0.04, 0.04, 0). Here k is in the reciprocal axes of the conventional cell."]}, "run_times": {"relaxation_and_ground_state": ["The learned potential PET-MAD, first guess at the structure, which DFT may not use (12 atoms): 13 s on 4 vCPUs (Intel Xeon).", "r²SCAN single point, 3 runs (12 atoms): from 10 s (25 k-points) to 21 s (48 k-points, spin-polarised) on 4 vCPUs (Intel Xeon), summing to 52 s.", "r²SCAN relaxation, 3 runs (12 atoms): from 8 s (25 k-points, 3 steps) to 25 s (48 k-points, 8 steps) on 4 vCPUs (Intel Xeon), summing to 51 s.", "r²SCAN relaxation (12 atoms, 240 k-points, 2 steps): 10 s on 16 vCPUs (Intel Xeon).", "r²SCAN single point with band energies, 3 runs (12 atoms, 48 k-points): from 16 s (bands at 28 k-points) to 23 s (bands at 79 k-points) on 4 vCPUs (Intel Xeon), summing to 56 s.", "r²SCAN+SOC single point with band energies (12 atoms, 25 k-points, bands at 13 k-points): 8 s on 16 vCPUs (Intel Xeon).", "Together these used 16 vCPU-minutes."]}}